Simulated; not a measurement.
{"series": "Core levels of the products of the adsorption of EtCOOH on monoclinic HfO₂(-111)", "what_changes": "how the surface is ended", "about": "These values are gathered from the members' own records, and the series may have further members that aren't given here. A pair of members is compared in the methods that have both. The methods disagree on it if two put it in opposite orders, each by more than any stated margin, and it's otherwise too close to tell if one is within that margin. Signs are counted likewise. A percentage is null where the mean size is within the margin. Agreement between methods doesn't show that they're right.", "quantities": [{"quantity": "O 1s binding energy from the clean face's vacuum level, in eV", "methods_and_checks": ["Plane-wave PAW DFT in VASP 6.6.1, as the difference of total energies with and without a core hole, corrected on a surface for the hole's periodic images. Each functional takes the same structure, which r²SCAN+rVV10 in our DFT code relaxed, mostly from a learned potential's proposal. Each element's binding energies are tied to one measured line, so the functionals' agreement on their size shows little, and it's their changes between members that test them. The runs have a frozen core, and on our test molecules r²SCAN's 2p shifts of Al, Si, P and S were on average 6 to 7% larger than all-electron PySCF's, by up to 0.6 eV, and some metals' were off by as large a share or more. A small shift whose initial- and final-state parts nearly cancel can be off by a larger one. A member with unlike atoms of an element gives the sort that its note names. Unless the quantity names an element, that atom can be of another element from one member to the next, as the one that binds comes first. Outside metals each face has its own zero, its vacuum level, so a change of binding energy between faces includes that of their potentials, and spectra wouldn't show it as it stands. Members can differ in their site and coverage, and their own records have the known errors."], "members": [{"member": "bare monoclinic HfO₂(-111)", "note": "1s of O in C3H5O2, bonded to C, and to Hf of the surface; its sort is unchecked against measurements", "r²SCAN": 537.17, "HSE06": 537.15, "PBEsol": 537.22}, {"member": "hydroxylated monoclinic HfO₂(-111), with 2.3 terminal OH and 2.3 bridging OH per nm²", "note": "1s of O in C3H5O2, bonded to C, and to Hf of the surface; its sort is unchecked against measurements", "r²SCAN": 537.12, "HSE06": 537.1, "PBEsol": 537.14}], "agreement": {"margin": 0.1, "all methods": {"on_each_member's_sign": {"agree": 2, "disagree": 0}, "on_each_pair's_order": {"agree": 0, "disagree": 0, "too_close_to_tell": 1}}, "HSE06 against r²SCAN": {"on_each_member's_sign": {"agree": 2, "disagree": 0}, "on_each_pair's_order": {"agree": 0, "disagree": 0, "too_close_to_tell": 1}, "mean_difference": -0.02, "mean_absolute_difference_as_percent_of_the_mean_size": 0.0, "mean_absolute_difference_in_changes_between_members_as_percent_of_their_mean_size": null}, "PBEsol against r²SCAN": {"on_each_member's_sign": {"agree": 2, "disagree": 0}, "on_each_pair's_order": {"agree": 0, "disagree": 0, "too_close_to_tell": 1}, "mean_difference": 0.035, "mean_absolute_difference_as_percent_of_the_mean_size": 0.0, "mean_absolute_difference_in_changes_between_members_as_percent_of_their_mean_size": null}}}, {"quantity": "shift from free EtCOOH's O bonded to C, in eV", "methods_and_checks": ["Plane-wave PAW DFT in VASP 6.6.1, as the difference of total energies with and without a core hole, corrected on a surface for the hole's periodic images. Each functional takes the same structure, which r²SCAN+rVV10 in our DFT code relaxed, mostly from a learned potential's proposal. Each element's binding energies are tied to one measured line, so the functionals' agreement on their size shows little, and it's their changes between members that test them. The runs have a frozen core, and on our test molecules r²SCAN's 2p shifts of Al, Si, P and S were on average 6 to 7% larger than all-electron PySCF's, by up to 0.6 eV, and some metals' were off by as large a share or more. A small shift whose initial- and final-state parts nearly cancel can be off by a larger one. A member with unlike atoms of an element gives the sort that its note names. Unless the quantity names an element, that atom can be of another element from one member to the next, as the one that binds comes first. Outside metals each face has its own zero, its vacuum level, so a change of binding energy between faces includes that of their potentials, and spectra wouldn't show it as it stands. Members can differ in their site and coverage, and their own records have the known errors."], "members": [{"member": "bare monoclinic HfO₂(-111)", "note": "1s of O in C3H5O2, bonded to C, and to Hf of the surface; counted from free EtCOOH's O bonded to C; its sort is unchecked against measurements", "r²SCAN": -0.89, "HSE06": -0.91, "PBEsol": -0.91}, {"member": "hydroxylated monoclinic HfO₂(-111), with 2.3 terminal OH and 2.3 bridging OH per nm²", "note": "1s of O in C3H5O2, bonded to C, and to Hf of the surface; counted from free EtCOOH's O bonded to C; its sort is unchecked against measurements", "r²SCAN": -0.94, "HSE06": -0.96, "PBEsol": -0.99}], "agreement": {"margin": 0.1, "all methods": {"on_each_member's_sign": {"agree": 2, "disagree": 0}, "on_each_pair's_order": {"agree": 0, "disagree": 0, "too_close_to_tell": 1}}, "HSE06 against r²SCAN": {"on_each_member's_sign": {"agree": 2, "disagree": 0}, "on_each_pair's_order": {"agree": 0, "disagree": 0, "too_close_to_tell": 1}, "mean_difference": -0.02, "mean_absolute_difference_as_percent_of_the_mean_size": 2.2, "mean_absolute_difference_in_changes_between_members_as_percent_of_their_mean_size": null}, "PBEsol against r²SCAN": {"on_each_member's_sign": {"agree": 2, "disagree": 0}, "on_each_pair's_order": {"agree": 0, "disagree": 0, "too_close_to_tell": 1}, "mean_difference": -0.035, "mean_absolute_difference_as_percent_of_the_mean_size": 3.8, "mean_absolute_difference_in_changes_between_members_as_percent_of_their_mean_size": null}}}, {"quantity": "C 1s binding energy from the clean face's vacuum level, in eV", "methods_and_checks": ["Plane-wave PAW DFT in VASP 6.6.1, as the difference of total energies with and without a core hole, corrected on a surface for the hole's periodic images. Each functional takes the same structure, which r²SCAN+rVV10 in our DFT code relaxed, mostly from a learned potential's proposal. Each element's binding energies are tied to one measured line, so the functionals' agreement on their size shows little, and it's their changes between members that test them. The runs have a frozen core, and on our test molecules r²SCAN's 2p shifts of Al, Si, P and S were on average 6 to 7% larger than all-electron PySCF's, by up to 0.6 eV, and some metals' were off by as large a share or more. A small shift whose initial- and final-state parts nearly cancel can be off by a larger one. A member with unlike atoms of an element gives the sort that its note names. Unless the quantity names an element, that atom can be of another element from one member to the next, as the one that binds comes first. Outside metals each face has its own zero, its vacuum level, so a change of binding energy between faces includes that of their potentials, and spectra wouldn't show it as it stands. Members can differ in their site and coverage, and their own records have the known errors."], "members": [{"member": "bare monoclinic HfO₂(-111)", "note": "1s of C in C3H5O2, bonded to 2 O and C; its own record has a doubt; its sort is unchecked against measurements. Its energy was slow to settle, probably as electrons drifted into a level that the hole pulls down, so every functional's value may include some or all of that transfer.", "HSE06": 294.14, "PBEsol": 293.67}, {"member": "hydroxylated monoclinic HfO₂(-111), with 2.3 terminal OH and 2.3 bridging OH per nm²", "note": "1s of C in C3H5O2, bonded to 2 O and C; its own record has a doubt; its sort is unchecked against measurements. Its energy was slow to settle, probably as electrons drifted into a level that the hole pulls down, so every functional's value may include some or all of that transfer.", "HSE06": 294.07, "PBEsol": 293.58}]}, {"quantity": "shift from free EtCOOH's C bonded to 2 O and C, in eV", "methods_and_checks": ["Plane-wave PAW DFT in VASP 6.6.1, as the difference of total energies with and without a core hole, corrected on a surface for the hole's periodic images. Each functional takes the same structure, which r²SCAN+rVV10 in our DFT code relaxed, mostly from a learned potential's proposal. Each element's binding energies are tied to one measured line, so the functionals' agreement on their size shows little, and it's their changes between members that test them. The runs have a frozen core, and on our test molecules r²SCAN's 2p shifts of Al, Si, P and S were on average 6 to 7% larger than all-electron PySCF's, by up to 0.6 eV, and some metals' were off by as large a share or more. A small shift whose initial- and final-state parts nearly cancel can be off by a larger one. A member with unlike atoms of an element gives the sort that its note names. Unless the quantity names an element, that atom can be of another element from one member to the next, as the one that binds comes first. Outside metals each face has its own zero, its vacuum level, so a change of binding energy between faces includes that of their potentials, and spectra wouldn't show it as it stands. Members can differ in their site and coverage, and their own records have the known errors."], "members": [{"member": "bare monoclinic HfO₂(-111)", "note": "1s of C in C3H5O2, bonded to 2 O and C; counted from free EtCOOH's C bonded to 2 O and C; its own record has a doubt; its sort is unchecked against measurements. Its energy was slow to settle, probably as electrons drifted into a level that the hole pulls down, so every functional's value may include some or all of that transfer.", "HSE06": -1.05, "PBEsol": -1.21}, {"member": "hydroxylated monoclinic HfO₂(-111), with 2.3 terminal OH and 2.3 bridging OH per nm²", "note": "1s of C in C3H5O2, bonded to 2 O and C; counted from free EtCOOH's C bonded to 2 O and C; its own record has a doubt; its sort is unchecked against measurements. Its energy was slow to settle, probably as electrons drifted into a level that the hole pulls down, so every functional's value may include some or all of that transfer.", "HSE06": -1.12, "PBEsol": -1.29}]}, {"quantity": "shift from free EtCOOH's C bonded to 2 H and 2 C, in eV", "methods_and_checks": ["Plane-wave PAW DFT in VASP 6.6.1, as the difference of total energies with and without a core hole, corrected on a surface for the hole's periodic images. Each functional takes the same structure, which r²SCAN+rVV10 in our DFT code relaxed, mostly from a learned potential's proposal. Each element's binding energies are tied to one measured line, so the functionals' agreement on their size shows little, and it's their changes between members that test them. The runs have a frozen core, and on our test molecules r²SCAN's 2p shifts of Al, Si, P and S were on average 6 to 7% larger than all-electron PySCF's, by up to 0.6 eV, and some metals' were off by as large a share or more. A small shift whose initial- and final-state parts nearly cancel can be off by a larger one. A member with unlike atoms of an element gives the sort that its note names. Unless the quantity names an element, that atom can be of another element from one member to the next, as the one that binds comes first. Outside metals each face has its own zero, its vacuum level, so a change of binding energy between faces includes that of their potentials, and spectra wouldn't show it as it stands. Members can differ in their site and coverage, and their own records have the known errors."], "members": [{"member": "bare monoclinic HfO₂(-111)", "note": "1s of C in C3H5O2, bonded to 2 H and 2 C; counted from free EtCOOH's C bonded to 2 H and 2 C; its sort is unchecked against measurements", "r²SCAN": -0.94, "HSE06": -0.93, "PBEsol": -0.97}, {"member": "hydroxylated monoclinic HfO₂(-111), with 2.3 terminal OH and 2.3 bridging OH per nm²", "note": "1s of C in C3H5O2, bonded to 2 H and 2 C; counted from free EtCOOH's C bonded to 2 H and 2 C; its sort is unchecked against measurements", "r²SCAN": -0.84, "HSE06": -0.82, "PBEsol": -0.9}], "agreement": {"margin": 0.1, "all methods": {"on_each_member's_sign": {"agree": 2, "disagree": 0}, "on_each_pair's_order": {"agree": 0, "disagree": 0, "too_close_to_tell": 1}}, "HSE06 against r²SCAN": {"on_each_member's_sign": {"agree": 2, "disagree": 0}, "on_each_pair's_order": {"agree": 0, "disagree": 0, "too_close_to_tell": 1}, "mean_difference": 0.015, "mean_absolute_difference_as_percent_of_the_mean_size": 1.7, "mean_absolute_difference_in_changes_between_members_as_percent_of_their_mean_size": null}, "PBEsol against r²SCAN": {"on_each_member's_sign": {"agree": 2, "disagree": 0}, "on_each_pair's_order": {"agree": 0, "disagree": 0, "too_close_to_tell": 1}, "mean_difference": -0.045, "mean_absolute_difference_as_percent_of_the_mean_size": 5.1, "mean_absolute_difference_in_changes_between_members_as_percent_of_their_mean_size": null}}}, {"quantity": "shift from free EtCOOH's C bonded to 3 H and C, in eV", "methods_and_checks": ["Plane-wave PAW DFT in VASP 6.6.1, as the difference of total energies with and without a core hole, corrected on a surface for the hole's periodic images. Each functional takes the same structure, which r²SCAN+rVV10 in our DFT code relaxed, mostly from a learned potential's proposal. Each element's binding energies are tied to one measured line, so the functionals' agreement on their size shows little, and it's their changes between members that test them. The runs have a frozen core, and on our test molecules r²SCAN's 2p shifts of Al, Si, P and S were on average 6 to 7% larger than all-electron PySCF's, by up to 0.6 eV, and some metals' were off by as large a share or more. A small shift whose initial- and final-state parts nearly cancel can be off by a larger one. A member with unlike atoms of an element gives the sort that its note names. Unless the quantity names an element, that atom can be of another element from one member to the next, as the one that binds comes first. Outside metals each face has its own zero, its vacuum level, so a change of binding energy between faces includes that of their potentials, and spectra wouldn't show it as it stands. Members can differ in their site and coverage, and their own records have the known errors."], "members": [{"member": "bare monoclinic HfO₂(-111)", "note": "1s of C in C3H5O2, bonded to 3 H and C; counted from free EtCOOH's C bonded to 3 H and C; its sort is unchecked against measurements", "r²SCAN": -0.76, "HSE06": -0.75, "PBEsol": -0.79}, {"member": "hydroxylated monoclinic HfO₂(-111), with 2.3 terminal OH and 2.3 bridging OH per nm²", "note": "1s of C in C3H5O2, bonded to 3 H and C; counted from free EtCOOH's C bonded to 3 H and C; its sort is unchecked against measurements", "r²SCAN": -0.62, "HSE06": -0.6, "PBEsol": -0.69}], "agreement": {"margin": 0.1, "all methods": {"on_each_member's_sign": {"agree": 2, "disagree": 0}, "on_each_pair's_order": {"agree": 0, "disagree": 0, "too_close_to_tell": 1}}, "HSE06 against r²SCAN": {"on_each_member's_sign": {"agree": 2, "disagree": 0}, "on_each_pair's_order": {"agree": 1, "disagree": 0}, "mean_difference": 0.015, "mean_absolute_difference_as_percent_of_the_mean_size": 2.2, "mean_absolute_difference_in_changes_between_members_as_percent_of_their_mean_size": 7.1}, "PBEsol against r²SCAN": {"on_each_member's_sign": {"agree": 2, "disagree": 0}, "on_each_pair's_order": {"agree": 0, "disagree": 0, "too_close_to_tell": 1}, "mean_difference": -0.05, "mean_absolute_difference_as_percent_of_the_mean_size": 7.2, "mean_absolute_difference_in_changes_between_members_as_percent_of_their_mean_size": 28.6}}}, {"quantity": "shift from the substrate's own line, of a surface atom that the species has changed, in eV", "methods_and_checks": ["Plane-wave PAW DFT in VASP 6.6.1, as the difference of total energies with and without a core hole, corrected on a surface for the hole's periodic images. Each functional takes the same structure, which r²SCAN+rVV10 in our DFT code relaxed, mostly from a learned potential's proposal. Each element's binding energies are tied to one measured line, so the functionals' agreement on their size shows little, and it's their changes between members that test them. The runs have a frozen core, and on our test molecules r²SCAN's 2p shifts of Al, Si, P and S were on average 6 to 7% larger than all-electron PySCF's, by up to 0.6 eV, and some metals' were off by as large a share or more. A small shift whose initial- and final-state parts nearly cancel can be off by a larger one. A member with unlike atoms of an element gives the sort that its note names. Unless the quantity names an element, that atom can be of another element from one member to the next, as the one that binds comes first. Outside metals each face has its own zero, its vacuum level, so a change of binding energy between faces includes that of their potentials, and spectra wouldn't show it as it stands. Members can differ in their site and coverage, and their own records have the known errors."], "members": [{"member": "bare monoclinic HfO₂(-111)", "note": "4f7/2 of surface Hf bonded to 6 O, and to O of the species; its sort is unchecked against measurements", "r²SCAN": -0.01, "HSE06": 0.01, "PBEsol": -0.02}, {"member": "hydroxylated monoclinic HfO₂(-111), with 2.3 terminal OH and 2.3 bridging OH per nm²", "note": "4f7/2 of surface Hf bonded to 6 O, and to O of the species; its sort is unchecked against measurements", "r²SCAN": 0.12, "HSE06": 0.14, "PBEsol": 0.11}], "agreement": {"margin": 0.1, "all methods": {"on_each_member's_sign": {"agree": 1, "disagree": 0, "too_close_to_tell": 1}, "on_each_pair's_order": {"agree": 1, "disagree": 0}}, "HSE06 against r²SCAN": {"on_each_member's_sign": {"agree": 1, "disagree": 0, "too_close_to_tell": 1}, "on_each_pair's_order": {"agree": 1, "disagree": 0}, "mean_difference": 0.02, "mean_absolute_difference_as_percent_of_the_mean_size": null, "mean_absolute_difference_in_changes_between_members_as_percent_of_their_mean_size": 0.0}, "PBEsol against r²SCAN": {"on_each_member's_sign": {"agree": 1, "disagree": 0, "too_close_to_tell": 1}, "on_each_pair's_order": {"agree": 1, "disagree": 0}, "mean_difference": -0.01, "mean_absolute_difference_as_percent_of_the_mean_size": null, "mean_absolute_difference_in_changes_between_members_as_percent_of_their_mean_size": 0.0}}}]}